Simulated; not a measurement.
{"formula": "Li2Se", "space_group": "Fm-3m", "property": "relaxed structure and ground state", "method": {"name": "PBE+D3", "program": "dft", "in_general": "The crystal is relaxed with density functional theory in a plane-wave PAW code, using PBE+D3, with spin. That is PBE, a GGA functional, with the D3(BJ) correction for dispersion forces. DFT starts from a learned potential's guess (PET-MAD or PET-OMat) where that lies near the starting structure, and from the starting structure too where the guess goes far. A few collinear magnetic orders are tried wherever a moment survives, and the relaxation keeps the starting symmetry unless such an order lowers it. All this is at 0 K, for perfectly ordered crystals, without zero-point energy, spin–orbit coupling or a Hubbard U."}, "structure": {"cell": {"a": 5.857}, "sites": [["Li", "8c", 0.25, 0.25, 0.25], ["Se", "4a", 0, 0, 0]], "relaxed_in": "PBE+D3", "starting_structure": "a measured one from the Crystallography Open Database", "before_relaxation": {"space_group": "Fm-3m", "cell": {"a": 6.005}, "sites": [["Li", "8c", 0.25, 0.25, 0.25], ["Se", "4a", 0, 0, 0]]}}, "values": {"volume_Å3_per_atom": 16.74, "density_g_per_cm3": 3.07, "formation_energy_eV_per_atom": -1.316, "band_gap_eV": 2.91, "least_direct_gap_eV": 3.71, "magnetic_order": "none"}, "measured": ["Measured at an unlisted temperature: a = 6.005 Å (Zintl et al., Zeitschrift für Elektrochemie und angewandte physikalische Chemie 40, 588, 1934; COD 1011373). Cells that old were often given in kX units, and so may be 0.2% too short. The relaxed volume is 7.2% smaller."], "notes_on_the_results": {"notes": ["Relaxed Li₂Se: space group Fm-3m, 3 atoms in the primitive cell, 16.74 Å³ per atom, 3.07 g/cm³", "Neighbours: Li has 4 Se at 2.54 Å [LiSe₄ tetrahedron]. Se has 8 Li at 2.54 Å [SeLi₈ cube]. The shortest Li–Li distance is 2.93 Å.", "Formation energy: −1.316 eV per atom, from bcc Li (space group Im-3m) and trigonal Se (space group P3_121).", "Magnetism: no moments survive from a start with parallel spins.", "Band gap (PBE+D3): 2.91 eV, indirect, from Γ to X. The least direct gap is 3.71 eV, at Γ."]}, "run_times": {"this_calculation": ["PBE+D3 single point, 2 runs (3 atoms): 3 s (6×6×6 k-mesh, spin-polarised) and 4 s (9×9×9 k-mesh) on 4 vCPUs (Intel Xeon).", "PBE+D3 relaxation (3 atoms, 6×6×6 k-mesh, 5 steps): 4 s on 4 vCPUs (Intel Xeon).", "PBE+D3 single point with band energies, 2 runs (3 atoms, 6×6×6 k-mesh): 4 s (bands at 46 k-points) and 4 s (bands at 6 k-points) on 4 vCPUs (Intel Xeon).", "s-dftd3, D3 dispersion energies at several volumes (3 atoms): 2 s on 4 vCPUs (AMD EPYC).", "Together these used 84 vCPU-seconds."]}}